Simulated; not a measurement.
{"formula": "GdPSeS3", "space_group": "P2_1/m", "property": "refractive index and optical absorption", "method": {"name": "r²SCAN+rVV10 by independent particles, moved to HSE06's gap, without excitons, local fields, phonons or spin–orbit coupling", "program": "dft", "known_error": "We have no test on magnets, and in our tests on 54 other crystals with direct gaps over 1.2 eV, it missed the refractive index measured below the gap by 3% on average."}, "notes": ["In a magnet one shift for all transitions is crude, and those within an ion's own shell, which colour many such crystals, are missing. Local fields would lower the index and the absorption most for light polarised perpendicular to its layers. In our tests on four layered semiconductors, that index less the one within the layers was 0.2 to 0.6 too high, so a large birefringence may be half the real one, and a small one many times too small or of the wrong sign. r²SCAN+rVV10 misplaces the f levels of Gd, so the transitions from or to them are unreliable.", "The onsets share the error of HSE06's gap. In our tests on 150 semiconductors to which it gave 1 to 4 eV, HSE06 missed the measured gap by 0.3 eV on average, and was up to about 1 eV too narrow in ionic ones.", "The remaining notes are on the crystal's structure and ground state.", "The gap in r²SCAN+rVV10 is typically 20 to 30% too narrow, by our tests.", "r²SCAN+rVV10 can choose the wrong magnetic order, or give one to a crystal that really has none."], "caution": "The crystal's structure or ground state is in some doubt; see the notes after the results.", "values": {"refractive_index_at_long_wavelengths": 2.42, "electronic_permittivity": 5.84, "refractive_index_at_589_nm": 2.55, "refractive_index_at_589_nm_by_polarisation": {"at 8° from c": 2.46, "along b": 2.55, "nearly perpendicular to the bc plane": 2.63}, "birefringence_at_long_wavelengths": 0.133, "birefringence_at_589_nm": 0.165, "abbe_number": null, "onset_of_direct_absorption_at_1_per_μm_eV": 3.1, "onset_above_band_gap_eV": 0.51, "onset_of_direct_absorption_at_10_per_μm_eV": 3.64, "direct_absorption_at_589_nm_per_μm": 0, "efficiency_of_an_ideal_solar_cell_0.5_μm_thick_by_direct_absorption_percent": 3.8}, "structure": {"cell": {"a": 6.508, "b": 6.463, "c": 6.866, "beta": 93.36}, "sites": [["Gd", "2e", 0.2073, 0.25, 0.4305], ["P", "2e", 0.7028, 0.25, 0.2892], ["Se", "2e", 0.6343, 0.25, 0.6039], ["S", "2e", 0.4468, 0.25, 0.1136], ["S", "4f", 0.1069, 0.5022, 0.7538]], "relaxed_in": "r²SCAN+rVV10", "starting_structure": "a calculated one from the Open Quantum Materials Database"}, "ground_state": {"method": "r²SCAN+rVV10", "program": "dft", "energy_above_hull_meV_per_atom": 11, "magnetic_order": "antiferromagnetic", "kind_of_order_is_decided_in_this_method": false}, "notes_on_the_results": {"notes": ["Every transition is moved up by 0.62 eV, which makes the least direct gap 2.68 eV, as in HSE06. The band gap in HSE06 is 2.59 eV, and without phonons nothing is absorbed between the two.", "The transition across r²SCAN+rVV10's least direct gap, at Γ, is weak: its Kane energy 2|p|²/m is 0.01 eV, as a mean over polarisations. The first transition at that point whose mean Kane energy is 1 eV or more lies 1.55 eV higher.", "Direct absorption that is under 1 per μm, but can still matter in a thick piece, begins at the least direct gap of 2.68 eV.", "Some polarisation reaches 1 per μm at 2.99 eV, and at 3.28 eV all of them do, a spread of 0.28 eV. The first polarisation lies along b and the last at 18° from c, 90° apart.", "Up to 10 eV, the mean ε₂, smoothed by 0.1 eV, has peaks of 9.2 at 5.8 eV and 8.2 at 7.8 eV.", "The mean index rises by 0.1123 from 656 to 486 nm, for an Abbe number of 13.8, which doesn't count, since the crystal absorbs at or near those wavelengths.", "Sunlight (AM1.5G) offers 5.2 mA/cm² above the band gap of 2.59 eV, of which a film 500 nm thick on a mirror, with no reflection at its front, absorbs 1.8 by direct transitions. With only the radiative loss of a perfect absorber with that gap, a film's efficiency would be 3.8%.", "The remaining notes are on the crystal's structure and ground state.", "The crystal's relaxation began in space group P-1 with 12 atoms in the primitive cell, and ended within 0.03 Å of the higher symmetry of space group P2_1/m.", "The magnetic order is undecided, since the lowest states are too close to rank with confidence.", "The gap depends on the order: in r²SCAN+rVV10 and on the same k-points, another state, with a net moment of 7.0 μB per formula unit, has a gap that is 0.14 eV narrower."]}, "run_times": {"this_property": ["HSE06 single point with band energies (12 atoms, 36 k-points, bands at 7 k-points, spin-polarised): 1.8 min on 16 vCPUs (Intel Xeon).", "r²SCAN+rVV10 single point with independent-particle optics (12 atoms, 128 k-points, 135 bands, k·p interpolation between the k-points, spin-polarised): 2.2 min on 16 vCPUs (Intel Xeon).", "r²SCAN+rVV10 single point with independent-particle optics (12 atoms, 128 k-points, 1 k-point for the optics, 45 empty bands, spin-polarised): 73 s on 16 vCPUs (AMD EPYC).", "Together these used 84 vCPU-minutes."]}}